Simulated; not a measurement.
{"title": "Electromigration barriers: the Al adatom on Mo3Al(100)", "crystal": {"formula": "Mo3Al", "structure": "A15", "space group": "Pm-3n (223)", "r²SCAN conventional cell's edges in Å, and its angles": [4.946, 4.946, 4.946, 90.0, 90.0, 90.0]}, "face": "An ideal cut, bare and relaxed, with no search for a reconstruction or segregation. It has Al and Mo outermost. Of this plane's 2 ideal cuts it's the lowest in r²SCAN, at the exact composition. Of the 5 densest lattice planes that were compared, this has the lowest r²SCAN surface energy, as the mean of a cut's two sides. Those cuts are all between whole layers. A face with only part of its top layer wasn't among them, and can be lower.", "method": "Plane-wave PAW DFT, in a periodic slab of 64 atoms, 8.7 Å thick, with its lowest layers held, about 15 Å of vacuum and a dipole correction, at the perfect crystal's lattice at 0 K, with no spin–orbit coupling or zero-point energy. The learned potential PET-MAD proposed the starting structures, and gives none of the values. Structures and vibrations are r²SCAN's, without spin, with 0.25 eV of Gaussian smearing and k-points about 0.22 Å⁻¹ apart. Energies are single points on an interpolated mesh that is twice as fine, extrapolated from 0.15 eV of smearing to none, each with a search for lower electronic and magnetic states at 0.32 Å⁻¹. PBEsol and RPBE take those structures, scaled to their own volumes of the crystal. The smooth cutoff's middle is 450 eV in r²SCAN and 360 eV in the others.", "lab_check": "This method missed its lab check. The main method differed from 11 measured barriers of a metal's own adatom, on faces of Al, Cu, Ir, Rh and W, by 22% on average (9 too high), and gave no value for 1 more. Our limit for passing is 20%. Vacancies, formation energies and compounds' faces are unchecked.", "our_tests": "In r²SCAN, on pure metals, larger slabs moved 47 defects' easiest barriers on average by 5% of their mean size (0.29 eV at most, and 8 by over 10%), their formation energies by 10% (0.22 eV, and 22), and 39 activation energies by 4% (0.28 eV, and 7). Denser k-points moved barriers and activation energies by under 1% on average, and δD's prefactor by up to twofold. Compounds' faces weren't tested so. A search can miss a lower form or route. ", "about": "As this defect travels it carries 1 Al atom with it. A migration barrier is the highest saddle of the lowest route found on which the defect advances without end, over the lowest form that has the same atoms, which needn't lie on that route. How much it carries depends on its number too, so the activation energy adds its formation energy, with atoms taken from or given to the bulk. That is an effective energy at 300 °C, with the chemical potentials that the bulk's single defects set at the exact composition. δD is its number per area in equilibrium, with its vibrations' entropy, times its diffusion coefficient and an atom's volume, on a terrace with no steps or thermal expansion. Neither δD nor the activation energy is given where it forms for under 0.15 eV in this slab, since a face with so cheap a defect wouldn't stay as it was cut. Rates are from classical harmonic transition-state theory, with the forms in equilibrium with each other, and are poor for barriers under about 0.15 eV. All methods use r²SCAN's vibrations of all the free atoms, in which any mode under 0.7 THz counts as that, but for a saddle's unstable one. Diffusion is that of a walk on the listed hops. A hop with no prefactor of its own takes that of r²SCAN's limiting one, and a form with no vibrations of its own takes the entropy of r²SCAN's lowest. The walk's count of parallel paths can be threefold off. The temperatures stand for a working chip, an accelerated test and the hottest step in making its wiring, at zero pressure. The current's force isn't calculated here. Lengths are in Å, volumes in Å³, charges in e and moments in μB. Bader charges are rough, and are left out where the program found their basins unstable.", "search": {"about": "The potential tried the extra atom's hops, alone and in exchange with a neighbour. The defect could have at most two further misplaced atoms or empty sites, within about 5 Å, and no deeper than 1.6 Å. It sought no saddle over 7 eV. r²SCAN screened the likely hops by single points, and refined the lowest routes by climbing-image elastic bands.", "on the potential": {"forms": 5, "elastic bands": 20}, "in r²SCAN": {"single points": 6, "relaxations": 2, "elastic bands": 2}}, "supercell": [[9.8923, 0.0, 0.0], [0.0, 9.8923, 0.0], [0.0, 0.0, 24.0]], "top layers of the clean face, in r²SCAN": {"Al": {"mean Bader charge": 0.7}, "Mo": {"mean Bader charge": -0.43}}, "forms, with energies over each method's lowest": [{"form": 1, "energy, eV": {"r²SCAN": 0.0, "PBEsol": 0.0, "RPBE": 0.0}, "in r²SCAN": {"parts": [{"part": "Al adatom", "height over the top": 1.16, "straight beneath": "Mo, 2.5 down", "neighbours": {"Mo": "1 at 2.53, 4 at 3.05", "Al": "2 at 2.78"}}], "structure": {"elements, in order": "Al4Mo16Al13Mo32", "positions": [[2.4731, 2.4731, 7.7365], [2.4731, 7.4192, 7.7365], [7.4192, 2.4731, 7.7365], [7.4192, 7.4192, 7.7365], [0.0, 2.4731, 6.5], [3.7096, 0.0, 7.7365], [1.2365, 0.0, 7.7365], [0.0, 2.4731, 8.9731], [0.0, 7.4192, 6.5], [3.7096, 4.9462, 7.7365], [1.2365, 4.9462, 7.7365], [0.0, 7.4192, 8.9731], [4.9461, 2.4731, 6.5], [8.6558, 0.0, 7.7365], [6.1827, 0.0, 7.7365], [4.9461, 2.4731, 8.9731], [4.9461, 7.4192, 6.5], [8.6558, 4.9462, 7.7365], [6.1827, 4.9462, 7.7365], [4.9461, 7.4192, 8.9731], [0.0001, -0.0068, 10.1803], [2.4977, 2.4732, 12.6389], [0.0005, -0.0461, 15.1857], [0.0, 4.9529, 10.1804], [2.4698, 7.4195, 12.6198], [0.0007, 4.9912, 15.186], [4.9462, 0.0024, 10.1938], [7.3949, 2.473, 12.6388], [4.9467, 0.0155, 15.2166], [4.9462, 4.9438, 10.1939], [7.4236, 7.4191, 12.6198], [4.9467, 4.932, 15.2168], [-0.0012, 2.4727, 16.3636], [2.4759, 1.2329, 10.1757], [2.476, 3.7131, 10.1756], [0.0002, 2.473, 11.4435], [3.7178, -0.0096, 12.6658], [1.224, 0.011, 12.6451], [0.0002, 2.4729, 13.8325], [2.42, 1.2093, 15.0049], [2.4205, 3.7358, 15.005], [2.4752, 6.1786, 10.1757], [2.4753, 8.6598, 10.1757], [0.0004, 7.4192, 11.4826], [3.7178, 4.956, 12.666], [1.224, 4.9352, 12.6451], [0.0007, 7.4186, 13.9898], [2.4891, 6.1509, 14.9502], [2.4898, 8.6869, 14.9509], [7.4166, 1.233, 10.1756], [7.4165, 3.7132, 10.1756], [4.9463, 2.4732, 11.5038], [8.6688, 0.0111, 12.6452], [6.1751, -0.0099, 12.6657], [4.9467, 2.4737, 14.0419], [7.4735, 1.2104, 15.0052], [7.4729, 3.7368, 15.0051], [7.4173, 6.1786, 10.1757], [7.4172, 8.6599, 10.1757], [4.9465, 7.4194, 11.4898], [8.6688, 4.935, 12.6454], [6.1751, 4.9561, 12.6659], [4.9468, 7.4199, 14.0338], [7.4042, 6.1518, 14.9509], [7.4034, 8.6876, 14.9504]]}}}, {"form": 2, "energy, eV": {"r²SCAN": 1.26, "PBEsol": 1.28, "RPBE": 1.09}, "in r²SCAN": {"parts": [{"part": "Al adatom", "height over the top": 2.09, "straight beneath": "no atom", "neighbours": {"Mo": "2 at 2.62", "Al": "2 at 3.25"}}]}}], "hops, with energies likewise": [{"hop": 1, "from form": 1, "to form": 1, "moves": ["Al goes 4.95 Å"], "saddle, eV": {"r²SCAN": 1.22, "PBEsol": 1.18, "RPBE": 1.04}, "r²SCAN Vineyard prefactor from form 1, THz": 9.1}, {"hop": 2, "from form": 2, "to form": 1, "moves": ["Al goes 3.62 Å"], "saddle, eV": {"r²SCAN": 1.33, "PBEsol": 1.37, "RPBE": 1.19}, "r²SCAN Vineyard prefactor from form 1, THz": 34.0}], "directions": {"along [001]": {"the hops in one period of r²SCAN's route, each in some orientation and sense": [2, 2], "limiting hop": {"r²SCAN": 2, "PBEsol": 2, "RPBE": 2}, "migration barrier, eV": {"r²SCAN": 1.33, "PBEsol": 1.37, "RPBE": 1.19, "spread": "0.19 eV, or 14% of their mean size"}, "rates": {"r²SCAN unstable mode, i THz": 1.9, "r²SCAN Vineyard prefactor from form 1, in the fixed cell, THz": 34.0, "modes too soft to be harmonic, which count as 0.7 THz, with a slightly unstable one negative": [0.7], "log10 of the passages over one such saddle each way, per second, over the number of defects in the lowest form": {"100 °C": {"r²SCAN": -4.4, "PBEsol": -5.0, "RPBE": -2.5, "spread": 2.5}, "300 °C": {"r²SCAN": 1.8, "PBEsol": 1.4, "RPBE": 3.1, "spread": 1.7}, "400 °C": {"r²SCAN": 3.6, "PBEsol": 3.2, "RPBE": 4.6, "spread": 1.4}}}, "log10 of the defect's own diffusion coefficient at 300 °C, in cm²/s": {"r²SCAN": -12.8, "PBEsol": -13.2, "RPBE": -11.5}, "limiting saddle, in r²SCAN": {"moving atoms": [{"element": "Al", "off the straight line": 0.59, "neighbours": {"Mo": "1 at 2.45, 1 at 3.26, 1 at 3.57", "Al": "1 at 3.21, 1 at 3.64"}, "moment": 0.41}], "structure": {"elements, in order": "Al4Mo16Al13Mo32", "positions": [[2.4731, 2.4731, 7.7365], [2.4731, 7.4192, 7.7365], [7.4192, 2.4731, 7.7365], [7.4192, 7.4192, 7.7365], [0.0, 2.4731, 6.5], [3.7096, 0.0, 7.7365], [1.2365, 0.0, 7.7365], [0.0, 2.4731, 8.9731], [0.0, 7.4192, 6.5], [3.7096, 4.9462, 7.7365], [1.2365, 4.9462, 7.7365], [0.0, 7.4192, 8.9731], [4.9461, 2.4731, 6.5], [8.6558, 0.0, 7.7365], [6.1827, 0.0, 7.7365], [4.9461, 2.4731, 8.9731], [4.9461, 7.4192, 6.5], [8.6558, 4.9462, 7.7365], [6.1827, 4.9462, 7.7365], [4.9461, 7.4192, 8.9731], [0.0009, -0.0001, 10.1839], [2.4727, 2.4429, 12.6073], [-0.0066, -0.0086, 15.1957], [0.0001, 4.9462, 10.1785], [2.4724, 7.4209, 12.629], [-0.0033, 4.9294, 15.1876], [4.9449, 0.0001, 10.1848], [7.4192, 2.4664, 12.6126], [4.9473, -0.0036, 15.1992], [4.9457, 4.9466, 10.1792], [7.4183, 7.4138, 12.6191], [4.9575, 4.9303, 15.1927], [2.1806, 3.9147, 17.3136], [2.4731, 1.2321, 10.1741], [2.4731, 3.715, 10.1762], [0.0023, 2.4731, 11.4855], [3.72, -0.0068, 12.6539], [1.2265, -0.0048, 12.6517], [-0.0145, 2.4576, 13.9926], [2.4678, 1.2154, 14.9987], [2.4886, 3.7714, 14.889], [2.4728, 6.1822, 10.1726], [2.4732, 8.6583, 10.1752], [0.0025, 7.4184, 11.4879], [3.7265, 4.9513, 12.6404], [1.2207, 4.9517, 12.6393], [0.0128, 7.4131, 14.0085], [2.4766, 6.1826, 14.9974], [2.4739, 8.7095, 14.9743], [7.419, 1.2296, 10.1723], [7.419, 3.7138, 10.1727], [4.9429, 2.4745, 11.4849], [8.6675, -0.0061, 12.6511], [6.1715, -0.0071, 12.6521], [4.9632, 2.4608, 13.9969], [7.418, 1.2079, 14.9527], [7.4204, 3.7302, 14.9373], [7.4192, 6.1772, 10.1743], [7.419, 8.6598, 10.1764], [4.9429, 7.4177, 11.4871], [8.6683, 4.9432, 12.6462], [6.1716, 4.9432, 12.6458], [4.9295, 7.416, 14.0135], [7.4206, 6.1502, 14.9418], [7.4173, 8.6783, 14.9433]]}}}, "across [001]": {"the hops in one period of r²SCAN's route, each in some orientation and sense": [1], "limiting hop": {"r²SCAN": 1, "PBEsol": 1, "RPBE": 1}, "migration barrier, eV": {"r²SCAN": 1.22, "PBEsol": 1.18, "RPBE": 1.04, "spread": "0.17 eV, or 15% of their mean size"}, "rates": {"r²SCAN unstable mode, i THz": 2.0, "r²SCAN Vineyard prefactor from form 1, in the fixed cell, THz": 9.1, "log10 of the passages over one such saddle each way, per second, over the number of defects in the lowest form": {"100 °C": {"r²SCAN": -3.5, "PBEsol": -3.0, "RPBE": -1.1, "spread": 2.4}, "300 °C": {"r²SCAN": 2.3, "PBEsol": 2.6, "RPBE": 3.8, "spread": 1.5}, "400 °C": {"r²SCAN": 3.9, "PBEsol": 4.1, "RPBE": 5.1, "spread": 1.2}}}, "log10 of the defect's own diffusion coefficient at 300 °C, in cm²/s": {"r²SCAN": -12.2, "PBEsol": -12.0, "RPBE": -10.8}, "limiting saddle, in r²SCAN": {"moving atoms": [{"element": "Al", "off the straight line": 0.82, "neighbours": {"Mo": "2 at 2.58"}, "Bader charge": 0.61}], "structure": {"elements, in order": "Al4Mo16Al13Mo32", "positions": [[2.4731, 2.4731, 7.7365], [2.4731, 7.4192, 7.7365], [7.4192, 2.4731, 7.7365], [7.4192, 7.4192, 7.7365], [0.0, 2.4731, 6.5], [3.7096, 0.0, 7.7365], [1.2365, 0.0, 7.7365], [0.0, 2.4731, 8.9731], [0.0, 7.4192, 6.5], [3.7096, 4.9462, 7.7365], [1.2365, 4.9462, 7.7365], [0.0, 7.4192, 8.9731], [4.9461, 2.4731, 6.5], [8.6558, 0.0, 7.7365], [6.1827, 0.0, 7.7365], [4.9461, 2.4731, 8.9731], [4.9461, 7.4192, 6.5], [8.6558, 4.9462, 7.7365], [6.1827, 4.9462, 7.7365], [4.9461, 7.4192, 8.9731], [0.0012, 0.0001, 10.1837], [2.4731, 2.4731, 12.5918], [0.0007, 0.0065, 15.198], [0.0012, 4.946, 10.1837], [2.473, 7.4192, 12.6143], [0.0006, 4.9398, 15.1979], [4.9449, 0.0001, 10.1837], [7.4192, 2.4731, 12.6146], [4.9455, 0.0065, 15.1979], [4.9449, 4.946, 10.1837], [7.4192, 7.4192, 12.6186], [4.9455, 4.9397, 15.1979], [2.473, 2.4733, 17.186], [2.4731, 1.2313, 10.1731], [2.473, 3.7149, 10.1731], [-0.0006, 2.4731, 11.4879], [3.7215, -0.008, 12.6513], [1.2246, -0.008, 12.6513], [-0.0127, 2.4731, 14.0003], [2.4731, 1.2069, 14.9384], [2.473, 3.7393, 14.9384], [2.473, 6.1814, 10.169], [2.473, 8.6571, 10.169], [0.0001, 7.4192, 11.4864], [3.7215, 4.9541, 12.6513], [1.2246, 4.9541, 12.6512], [0.0138, 7.4193, 14.0092], [2.4731, 6.196, 14.9866], [2.473, 8.6425, 14.9866], [7.4192, 1.2305, 10.174], [7.4192, 3.7156, 10.174], [4.9467, 2.4731, 11.4879], [8.6682, -0.0021, 12.6528], [6.1702, -0.0021, 12.6528], [4.9588, 2.4731, 14.0003], [7.4193, 1.2157, 14.9462], [7.4192, 3.7305, 14.9462], [7.4192, 6.1776, 10.1753], [7.4192, 8.6608, 10.1753], [4.946, 7.4192, 11.4864], [8.6682, 4.9482, 12.6528], [6.1702, 4.9482, 12.6527], [4.9323, 7.4192, 14.0091], [7.4192, 6.1613, 14.9447], [7.4193, 8.6771, 14.9447]]}}}}, "for reference, copper's adatom on (111), calculated alike": {"migration barrier, eV": {"r²SCAN": 0.05, "PBEsol": 0.05, "RPBE": 0.05}, "activation energy, with its formation, eV": {"r²SCAN": 0.94, "PBEsol": 0.99, "RPBE": 0.75}}, "doubts": ["Some of these results are doubtful; see the notes after them."], "notes_on_the_results": {"doubts": ["Some of its structures, but not all, have moments on the slab's held underside, and their magnetism lowers them by up to 0.05 eV in r²SCAN. So that much of its energies' differences may not be the defect's own.", "The search found other magnetic states, lower by up to 0.05 eV in r²SCAN. Their energies are used, but their structures weren't relaxed again. r²SCAN tends to overstate metals' magnetism.", "In r²SCAN the Al adatom on (100) forms for under 0.15 eV, so in equilibrium this face wouldn't stay as it was cut."]}, "run_times": ["r²SCAN relaxation of the crystal, and its stresses in each functional, in the DFT code (8 atoms): 27 s on 16 vCPUs (AMD EPYC).", "r²SCAN relaxation of the clean face in the DFT code (16 atoms): 18 s on 16 vCPUs (AMD EPYC).", "r²SCAN relaxation (64 atoms): 34 s on 16 vCPUs (AMD EPYC).", "r²SCAN single point, with a search for lower electronic states, in the DFT code (64 atoms): 1,529 s on 16 vCPUs (AMD EPYC).", "PBEsol single point, with a search for lower electronic states, in the DFT code (64 atoms): 137 s on 16 vCPUs (AMD EPYC).", "RPBE single point, with a search for lower electronic states, in the DFT code (64 atoms): 101 s on 16 vCPUs (AMD EPYC).", "r²SCAN vibrations in the DFT code, 4 runs (64 to 65 atoms): 31 to 265 s each on one H200.", "search for forms and paths on a learned potential (65 atoms): 265 s on 16 vCPUs (AMD EPYC).", "r²SCAN single points on proposed structures in the DFT code (65 atoms): 170 s on 16 vCPUs (AMD EPYC).", "r²SCAN relaxation, 2 runs (65 atoms): 9 to 12 s each on one H200.", "r²SCAN climbing-image elastic band in the DFT code, 2 runs (65 atoms): 29 to 38 s each on one H200.", "r²SCAN single point, with a search for lower electronic states, in the DFT code, 4 runs (65 atoms): 32 to 71 s each on one H200.", "PBEsol single point, with a search for lower electronic states, in the DFT code, 4 runs (65 atoms): 13 to 22 s each on one H200.", "RPBE single point, with a search for lower electronic states, in the DFT code, 4 runs (65 atoms): 15 to 21 s each on one H200."]}